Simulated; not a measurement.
{"formula": "PuCuSbH", "space_group": "P3m1", "property": "magnetic ground state among collinear orders", "method": {"name": "r²SCAN", "program": "dft", "known_error": "On compounds of Ce, Yb and the actinides in our tests, it told rightly whether a magnet has a net moment or is an antiferromagnet in 29 of 41, and gave moments to 30 of 43 that have no magnetic order."}, "notes": ["The moments are spins alone, and a site's is that within a sphere whose radius is about 0.4 of its atom's shortest bond.", "The values with spin–orbit coupling rest on a further run, with no atom moved and the spins started along c. All the others leave it out. A small change in an actinide's spin doesn't show that the coupling matters little.", "A partly filled 5f shell has several states in r²SCAN, and a calculation can end in one that is up to 0.1 eV per atom above the lowest, with another gap and another ranking of the magnetic orders. In our tests, r²SCAN's volumes for metals with moments on plutonium ran from 6% too small to 10% too large.", "The moments on plutonium are the spins alone, without the orbital moment, which opposes the spin and is usually as large or larger. The real moments on plutonium, and their order, may be quite different, and in many such metals they vanish. With five 5f electrons plutonium's real moment is about 1 μB at most, and with six it is zero, so a larger spin here doesn't mean a larger real moment.", "r²SCAN puts the filled 5f levels of plutonium too high and the empty ones too low, so the real gap may be much wider than r²SCAN's."], "caution": "Some of these results are doubtful; see the notes after them.", "structure": {"cell": {"a": 4.307, "c": 4.427}, "sites": [["Pu", "1a", 0, 0, 0], ["Cu", "1b", "1/3", "2/3", 0.4085], ["Sb", "1c", "2/3", "1/3", 0.537], ["H", "1b", "1/3", "2/3", 0.0411]], "relaxed_in": "r²SCAN", "starting_structure": "a calculated one from the Alexandria database"}, "values": {"magnetic_order": "antiferromagnetic", "kind_of_order_is_decided_in_this_method": true, "net_moment_μB_per_formula_unit": 0.0, "site_moments_μB": {"Pu": [4.61, -4.61]}, "with_spin_orbit": {"sizes_of_spin_moments_μB": {"Pu": 4.41}}, "without_it_on_the_same_k_points": {"sizes_of_spin_moments_μB": {"Pu": 4.61}}, "list_of_orders_from_another_structure_or_filling": [{"order": "the ground state's order (spins opposed in 2/3 of the Pu–Pu pairs at 4.30 Å, none at 4.41 Å and 1/3 at 7.45 Å)", "energy_meV_per_magnetic_atom": -74}, {"order": "spins opposed in 2/3 of the Pu–Pu pairs at 4.30 Å, none at 4.41 Å and 2/3 at 7.45 Å", "energy_meV_per_magnetic_atom": -70}, {"order": "spins opposed in 2/3 of the Pu–Pu pairs at 4.30 Å, all at 4.41 Å and 2/3 at 7.45 Å", "energy_meV_per_magnetic_atom": -58}, {"order": "parallel spins", "energy_meV_per_magnetic_atom": 0}]}, "ground_state": {"method": "r²SCAN", "program": "dft", "energy_above_hull_meV_per_atom": 0}, "notes_on_the_results": {"notes": ["By their coarse meshes of k-points, the list's energies can be several meV off.", "Spins are opposed in 2/3 of the Pu–Pu pairs at 4.31 Å and in none at 4.43 Å. The spins form (110) layers 2.2 Å apart, two up and two down.", "This is the lowest state found from five collinear starts. The list's distances and energies, per Pu, are from rougher runs with fewer k-points, on the structure to which parallel spins first relaxed. With the two compared states relaxed and with the full k-points, this state lies 8.1 meV per Pu below parallel spins. The list leaves out further states, from +31 up.", "Parallel spins gain 66 meV per Pu by a distortion that changes the crystal's symmetry, to which an opposed order led, and the comparison allows for that. Much of that gain may come from another filling of the f orbitals, and not from the atoms' moves.", "In its magnetic order, a distortion strains the crystal by up to 0.3% and shifts atoms by up to 0.01 Å, which is averaged out in the structure that is given. Before that averaging, Pu has 3 H (1 at 2.47, 1 at 2.50 and 1 at 2.51 Å).", "The list is from before parallel spins gained 66 meV per Pu, so its differences hold much of that gain, and aren't couplings of the spins."]}}